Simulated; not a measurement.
{"formula": "Mg2Pd4Al3", "space_group": "C2/m", "property": "plasma frequency and Fermi velocity", "method": {"name": "r²SCAN", "program": "The DFT code and BoltzTraP2 26.3.1", "known_error": "In our tests on 28 metals, its plasma frequencies missed the measured ones by 13% in the median and were mostly too high, most of all in the magnets Fe and FeSn, at 1.7 and 2.6 times the measured."}, "notes": ["BoltzTraP2 interpolated the bands from 1045 irreducible k-points. The sums over the Fermi surface are at 300 K, without spin–orbit coupling. The plasma frequency is Drude's, unscreened. All electrons are taken to have one mean free path λ, which isn't calculated. Correlations that make electrons heavier are left out."], "values": {"plasma_frequency_eV": 6.07, "rms_fermi_velocity_1e5_m_per_s": 8.17, "resistivity_times_mean_free_path_1e-16_ohm_m2": 11.5, "lowest_plasma_frequency_eV": 5.52, "highest_plasma_frequency_eV": 6.73, "resistivity_times_mean_free_path_along_best_axis_1e-16_ohm_m2": 9.79, "resistivity_times_mean_free_path_along_worst_axis_1e-16_ohm_m2": 12.8}, "structure": {"cell": {"a": 7.588, "b": 4.471, "c": 8.338, "beta": 99.19}, "sites": [["Mg", "4i", 0.3662, 0, 0.2226], ["Pd", "4i", 0.0509, 0, 0.3298], ["Pd", "4i", 0.3172, 0, 0.8972], ["Al", "2a", 0, 0, 0], ["Al", "4i", 0.2694, 0, 0.5927]], "relaxed_in": "r²SCAN", "starting_structure": "a calculated one from the Alexandria database"}, "ground_state": {"method": "r²SCAN", "program": "dft", "energy_above_hull_meV_per_atom": 59, "magnetic_order": "none"}, "notes_on_the_results": {"notes": ["The plasma frequency is 6.73 eV along b, 5.89 at 9° from [10−1] and 5.52 at 4° from [101], with a root mean square of 6.07. On their own k-mesh, these sums have 0.33 states per eV and atom at the Fermi level.", "The resistivity times λ is 9.79 × 10⁻¹⁶ Ω m² along b, 12.6 at 16° from a and 12.8 at 16° from the normal to the ab plane, with a harmonic mean of 11.5."]}, "run_times": {"this_property": ["r²SCAN single point with band energies, 5 runs (9 atoms, 324 k-points): from 9 s (bands at 320 k-points) to 16 s (bands at 1,045 k-points) on 16 vCPUs (AMD EPYC), summing to 57 s.", "BoltzTraP2, band interpolation and Boltzmann transport, 3 runs (9 atoms, 6 bands): from 11 s (152 irreducible k-points) to 16 s (1,045 irreducible k-points) on 4 vCPUs (AMD EPYC), summing to 38 s.", "Together these used 18 vCPU-minutes."]}}